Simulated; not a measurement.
{"step": "Al(N(CH3)2)2Br* → Al(N(CH3)2)2* + Br*", "face": "D0₂₃-ZrAl₃(110)", "about": "Part of a network of reactions for the thermal atomic layer deposition of ZrAl3 on itself. The slab was cut from the crystal at rev-vdW-DF2's lattice (a = 4.007, c = 17.296 Å), and is 8.6 Å thick, with its lowest 57% of atoms held and Al outermost. In rev-vdW-DF2 it had the lowest surface energy of 26 endings of 5 low-index faces that aren't polar, each in its smallest cell, at chemical potentials midway between those of the film's equilibria with its two neighbouring solids. In rev-vdW-DF2's tests of this slab with Cl, CO and an adatom, a finer k-mesh than the energies' moved an energy of adsorption by up to 0.03 eV (1.9%), a wider cell (where the site was the same) by 0.01 eV (0.7%), and more held layers by 0.05 eV (3.6%), where the percentages are of those energies' mean size. The film is taken to be this form of the crystal, though it may grow in another, or be amorphous.", "method": "Plane-wave PAW DFT in our DFT code. rev-vdW-DF2 made the structures and vibrations, from starts that learned potentials proposed, and r²SCAN+rVV10, optB88-vdW and RPBE are single points on those structures. optB88-vdW is close kin to rev-vdW-DF2, so their agreement shows little, and RPBE has no dispersion, so it binds large fragments too weakly. A star marks what is adsorbed. Each fragment is alone in its cell on a clean face, where a film that grows is crowded and rough. Energies are electronic, with no zero-point energy unless they say so. The slab is Al66Zr18, with its lowest 48 atoms held, in a cell of 1.47 nm² by 27.5 Å, with a dipole correction. Its k-mesh is 2×2 shifted for structures and 3×3 shifted for energies, which are extrapolated from a Gaussian smearing of 0.2 eV. Each energy had a search for lower electronic states. rev-vdW-DF2's also tested for a magnet, and the other methods have spin only where it found one. Wavenumbers are with the slab held still, so by the reduced mass the stretch of a bond to one of its atoms is too low, by up to about half where that atom is much the lighter. Reactants and products are each at their lowest found, and apart, from runs that aren't among those timed here. Free molecules and solids were relaxed in rev-vdW-DF2 too, in cells and meshes of their own, and each method has one cutoff for them and the slab. Atoms count as bonded within 1.22 times the sum of their covalent radii plus 0.1 Å, and hollows of different stacking aren't told apart.", "search": "The learned potential PET-MAD began 18 scans and 40 guesses with the bonds half made, and refined the lowest, which it also tried at 24 other places. Another learned potential climbed from 32 copies of the lowest tops. DFT tried 2 of the lowest paths, and a lower one may exist. Moves between sites and conformers are taken to be faster than the step. One calculator jumped between all these structures, which is the likely cause of any warning on its trajectory's energy.", "known_errors": ["Against 15 barriers of small molecules on Ru, Rh, Ir and NiAl, derived from measurements (three are those of functionals that match molecular beams, one of them RPBE), the mean absolute error was 0.41 eV (46% of the mean size) in rev-vdW-DF2, 0.50 (55%) in r²SCAN+rVV10, 0.35 (39%) in optB88-vdW and 0.16 (18%) in RPBE. On average rev-vdW-DF2 put the 7 from the gas 0.56 eV (77%) too low, the 5 splittings on the surface 0.29 eV (31%) too low and the 3 recombinations 0.28 eV (22%) too high. In rev-vdW-DF2, 29 differences between them of over 0.2 eV (0.87 on average) were 58% off, and 86% had the right sign. So rev-vdW-DF2 missed our pass mark (0.2 eV and 25%, with differences under 50% off and 85% right in sign). RPBE met it. Trends between faces are barely tested. No measured case had a halogen, a precursor or a large ligand, or was on Mo or a silicide.", "In all 26 whole reactions that were checked against tabulated enthalpies (of metal halides, carbonyls and RuO₄), all four methods put the way from the gaseous precursor to the film too far uphill, by a mean 1.6 to 1.9 eV a molecule (47% to 57% of the mean size). Their spread doesn't show this error, and how it's shared among the steps is unknown.", "A random 162 steps were searched again on PET-MAD alone, about three times as hard and from another seed. In rev-vdW-DF2 its top was over 0.1 eV lower (about 14% of a typical barrier) in 24, and that much higher in 11. Only 10 of the lower ones were converged saddles that lead to the products, and those were at most 0.5 eV lower.", "As a test of the program alone, VASP made r²SCAN+rVV10 single points on the same structures for 1099 steps of smaller fragments without spin. Its barriers differed from our DFT code's by a mean 0.004 eV (0.6% of their mean size), and by at most 0.03."], "outcome": "The top is a saddle that was converged on DFT's forces, with a negative curvature along its mode. DFT relaxations from its two sides gave the structures before and after it. Those could stop at 0.05 eV/Å, so either may be a shelf and no true minimum.", "top_above_the_reactants_eV": {"rev-vdW-DF2": 0.18, "r²SCAN+rVV10": 0.24, "optB88-vdW": 0.22, "RPBE": 0.15, "range": "0.09 eV, 46% of their mean size (0.06 eV without RPBE)"}, "top_above_the_free_molecule_eV": {"rev-vdW-DF2": -2.86, "r²SCAN+rVV10": -2.97, "optB88-vdW": -2.83, "RPBE": -1.36, "range": "1.61 eV, 64% of their mean size (0.14 eV without RPBE)", "signs": "agree"}, "reaction_energy_eV": {"rev-vdW-DF2": 0.01, "r²SCAN+rVV10": 0.06, "optB88-vdW": 0.06, "RPBE": -0.2, "range": "0.26 eV, of values near zero (0.05 eV without RPBE)", "signs": "differ, but only by RPBE's"}, "rates": {"about": "By transition-state theory, at kT/h over the highest in free energy of the top and the two sides, with no tunnelling, diffusion or count of equivalent paths. Where two fragments meet, a constant is per site, and is to be multiplied by both coverages. The adsorbate's atoms vibrate harmonically on a rigid slab, with imaginary modes and those under 50 cm⁻¹ raised to that, which understates the entropy of what is loosely bound.", "°C": [200, 300, 400], "forward": {"rev-vdW-DF2_zero_point_change_to_the_top_eV": -0.03, "rev-vdW-DF2_prefactor_over_the_top_at_300_°C_per_s": "3.9e+12", "log10_rate_constant_per_s": {"rev-vdW-DF2": [10.9, 11.2, 11.5], "r²SCAN+rVV10": [10.3, 10.7, 11.1], "optB88-vdW": [10.5, 10.9, 11.2], "RPBE": [11.3, 11.6, 11.7], "range": [1.0, 0.9, 0.6], "range_without_RPBE": [0.6, 0.5, 0.4]}}, "backward": {"rev-vdW-DF2_zero_point_change_to_the_top_eV": 0.01, "rev-vdW-DF2_prefactor_over_the_top_at_300_°C_per_s": "7.4e+11", "log10_rate_constant_per_s": {"rev-vdW-DF2": [9.9, 10.2, 10.4], "r²SCAN+rVV10": [9.8, 10.2, 10.4], "optB88-vdW": [10.0, 10.4, 10.6], "RPBE": [8.1, 8.7, 9.2], "range": [1.9, 1.7, 1.4], "range_without_RPBE": [0.2, 0.2, 0.2]}}, "from_the_gas": {"about": "Of an ideal gas that is trapped at every collision, and then either leaves or takes this step, on 15 sites a nm².", "collisions_per_site_and_s_at_10_Pa": [5800.0, 5300.0, 4800.0], "log10_chance_per_collision": {"rev-vdW-DF2": [0.0, 0.0, 0.0], "r²SCAN+rVV10": [0.0, 0.0, 0.0], "optB88-vdW": [0.0, 0.0, 0.0], "RPBE": [0.0, 0.0, 0.0], "range": [0.0, 0.0, 0.0], "range_without_RPBE": [0.0, 0.0, 0.0]}}}, "in_rev-vdW-DF2": {"apart": {"Al(N(CH3)2)2Br*": "Al to 2 Al and 1 Zr; N to 1 Al (×2)", "Al(N(CH3)2)2*": "Al to 4 Al and 1 Zr; N to 1 Al (×2)", "Br*": "Br to 2 Al"}, "along_the_path": {"before": {"eV_against_the_top_on_the_structures_mesh": -0.04, "parting_Al1–Br2_Å": 2.59, "bonded": "Al to 3 Al and 1 Zr; Br to 1 Al; N to 1 Al (×2)"}, "top": {"eV_against_the_top_on_the_structures_mesh": 0.0, "parting_Al1–Br2_Å": 3.0, "bonded": "Al to 3 Al and 1 Zr; Br to 2 Al; N to 1 Al (×2)"}, "after": {"eV_against_the_top_on_the_structures_mesh": -0.1, "parting_Al1–Br2_Å": 3.9, "bonded": "Al to 4 Al and 1 Zr; Br to 2 Al; N to 1 Al (×2)"}}, "at_the_top": {"bonds_to_the_slab_Å": {"Al1–Zr(s)": [2.75], "Al1–Al(s)": [2.76, 2.83, 2.83], "Br2–Al(s)": [2.57, 2.99], "N7–Al(s)": [2.11], "N16–Al(s)": [2.12]}, "own_bonds_Å": {"Al1–Br2": 3.0, "Al1–N7": 1.97, "C3–N7": 1.48, "N7–C8": 1.48, "Al1–N16": 1.98, "C12–N16": 1.48, "N16–C17": 1.48}, "bader_charge_e": -1.37, "bader_charges_e": {"Al1": 1.17, "Br2": -0.77, "C3": 0.29, "N7": -1.49, "C8": 0.29, "C12": 0.29, "N16": -1.48, "C17": 0.28}, "work_function_eV": {"clean": 4.21, "with_it": 3.55}, "d_band_centre_of_the_bonded_atoms_when_clean_eV": 1.24, "largest_move_of_a_slab_atom_Å": 0.22, "wavenumbers_cm-1": "47i 52 82 86 117 121 129 153 172 187 190 196 240 251 258 271 281 297 354 355 399 421 492 523 876 881 1013 1014 1074 1074 1085 1088 1133 1134 1198 1199 1382 1383 1409 1409 1412 1419 1432 1433 1436 1439 1449 1452 2882 2885 2898 2901 2942 2948 2952 2954 2958 2965 3015 3035", "structure_Å": "Al1 0.00 0.00 1.22; Br2 -2.81 -0.26 2.25; C3 -0.36 -2.62 2.67; H4 -0.55 -2.22 3.68; H5 0.08 -3.63 2.77; H6 -1.32 -2.71 2.15; N7 0.56 -1.75 1.91; C8 1.86 -1.72 2.64; H9 1.72 -1.36 3.67; H10 2.58 -1.05 2.13; H11 2.31 -2.73 2.67; C12 -0.73 2.30 3.11; H13 -1.76 2.26 2.76; H14 -0.47 3.36 3.32; H15 -0.65 1.74 4.06; N16 0.20 1.77 2.09; C17 1.58 2.00 2.56; H18 1.76 1.47 3.52; H19 2.31 1.64 1.82; H20 1.77 3.07 2.72; Zr(s) 0.18 0.22 -1.52; Al(s) -0.23 2.63 0.20; Al(s) -2.33 0.71 -0.08; Al(s) 0.78 -2.38 -0.09; Al(s) -4.28 -1.41 -0.07"}}, "notes": ["No barrier was sought between the gas and its adsorbed state."], "run_times": ["a search for a fragment's poses with the learned potential PET-MAD (104 atoms): 688 s on 16 vCPUs (AMD EPYC).", "a search for a step's saddles with the learned potential PET-MAD (104 atoms): 343 s on 16 vCPUs (AMD EPYC).", "rev-vdW-DF2 search for a saddle and its ends in our DFT code, with the learned potential PET-MAD choosing the steps (104 atoms): 766 s on 16 vCPUs (Intel Xeon).", "rev-vdW-DF2 relaxation of a slab in our DFT code (84 atoms): 34 s on 16 vCPUs (Intel Xeon).", "rev-vdW-DF2 single point on a slab in our DFT code, with a search for lower electronic states, 3 runs (84 to 104 atoms): 20 to 343 s each on 16 vCPUs (AMD EPYC).", "r²SCAN+rVV10 single point on a slab in our DFT code, with a search for lower electronic states, 2 runs (84 to 104 atoms): 112 to 463 s each on 16 vCPUs (AMD EPYC, Intel Xeon).", "optB88-vdW single point on a slab in our DFT code, with a search for lower electronic states, 2 runs (84 to 104 atoms): 71 to 101 s each on 16 vCPUs (AMD EPYC, Intel Xeon).", "RPBE single point on a slab in our DFT code, with a search for lower electronic states, 2 runs (84 to 104 atoms): 30 to 238 s each on 16 vCPUs (AMD EPYC, Intel Xeon).", "searches for saddles and their ends with a learned potential, and not DFT (104 atoms): 33 s on one shared H100.", "rev-vdW-DF2 force constants of an adsorbate by finite differences in our DFT code, 4 runs (104 atoms): 395 to 858 s each on 16 vCPUs (AMD EPYC, Intel Xeon)."]}